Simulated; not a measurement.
{"molecule": "Zr(OiPr)2", "what": "How diisopropoxozirconium ionises, takes up an electron and breaks into ions, in the gas", "formula": "C6H14O2Zr", "ligands": {"OiPr": "isopropoxo"}, "about": "Each species is calculated as one molecule in vacuum, in its lowest form found. Molecules are chosen to fill series, and some have never been made.", "series": ["The ions of M(OiPr)2, in the gas", "The ions of ZrX2, in the gas", "The ions of Zr(OiPr)ₙ, in the gas", "Ions by the loss of OiPr from M(OiPr)2, in the gas", "Ions by the loss of X from ZrX2, in the gas", "Ions by the loss of OiPr from Zr(OiPr)ₙ, in the gas"], "method": {"program": "PySCF 2.15.1, with density fitting. Our own code converges most of its orbitals, by direct minimisation, moves the atoms, and does some of its sums in a faster order.", "structures": "Relaxed in ωB97X-D3(BJ) and def2-TZVP (def2-SVP on C and H past 12 atoms), with core potentials beyond Kr, and with diffuse s and p functions for an anion. Differences of its forces gave the harmonic vibrations. Hirshfeld's charges and spins rest on spherical, spin-restricted Hartree–Fock atoms in their ground configurations, with fractional fillings.", "search": "A neutral's shapes, conformers and spins were searched with the learned potential OrbMol-v2, and then with DFT. Each ion was relaxed in its likely spins, first in def2-SVP, from the neutral's structure, from forms that the potential proposed and, with up to 8 atoms, from stretched and bent ones. It's the lowest form that any start reached, even if its bonds changed. Other isomers weren't searched for, and may lie lower.", "energies": "Differences of single points on those structures, with all electrons and scalar relativity (X2C), in x2c-TZVPPall with diffuse s, p and d functions (on H, x2c-TZVPall with a diffuse s). Each electronic state is the lowest found in ωB97X-D3(BJ), and the other methods start from it. Open shells are unrestricted, and so is a singlet where that was found to lower it. The main method is ωB97M-V, whose VV10 term is added after convergence, and B2GP-PLYP is a double hybrid. Each species has the spin that is lowest in ωB97M-V, unless all three other functionals put another lower. PBE0, and r²SCAN more so, tend to spread a hole or an extra electron too widely, which makes such ions too stable. An anion counts only if it holds its electron, in ωB97M-V and at its own structure, since the energy of one that doesn't depends on the basis.", "shared_terms": "Every method's value includes the same spin–orbit shift, from two-component X2C with Boettger's screening, in a split-valence basis, with 30% exact and 70% non-collinear Slater exchange, whose spin part is scaled where a transition metal's spin would otherwise change. In tests that scaling itself lowered a state by up to 0.14 eV (2% of an ionisation energy), and which states had it isn't recorded. The shift can also miss much of a degenerate level's lowering, which matters most in small radicals of heavy metals. Adiabatic values and thresholds are for 0 K, with the same unscaled zero-point energies. Vertical ones have none. An affinity is positive where the anion lies below the neutral.", "neutrals_whose_search_was_refined_in_PBE0-D3(BJ)_in_dft": ["OiPr"]}, "checks_against_measurements": ["On 24 measured vertical ionisation energies of transition metals' compounds (d⁰ and d¹⁰ halides and oxides, metallocenes and two carbonyls), ωB97M-V is off by a mean of 0.22 eV (2.3%), which passes the limit of 5% that was set beforehand, as do its trends. It had no case like this one, so this counts as unchecked.", "On 23 measured adiabatic ionisation energies of transition metals' compounds (small oxides, carbonyls, Cp compounds and three monofluorides), ωB97M-V is off by a mean of 0.22 eV (2.9%), which passes the limit of 5% that was set beforehand, as do its trends. It had no case like this one, so this counts as unchecked.", "On 36 measured adiabatic electron affinities of transition metals' compounds (mostly oxides and carbonyls, with only two halides), ωB97M-V is off by a mean of 0.20 eV (9.8%), which passes the limit of 12% that was set beforehand, as do its trends. It had no case like this one, so this counts as unchecked.", "On 14 measured vertical detachment energies (two thirds of them of metal halides' closed-shell anions), ωB97M-V is off by a mean of 0.13 eV (2.7%), but that is too few to judge. It gave no value for 1 more. Its mean signed error is -2.0%, and its largest is 0.22 eV. Its differences between related molecules are 17% off, and 5 of the 5 that are clearly not zero have the right sign. The other methods' mean errors are PBE0-D3(BJ) 11.1% on 14, r²SCAN-D4 15.0% on 14, B2GP-PLYP-D3(BJ) 5.4% on 14, CCSD(T) 1.2% on 14.", "On 16 measured thresholds of dissociative ionisation (of halomethanes, three hydrides and three carbonyls), ωB97M-V is off by a mean of 0.25 eV (2.1%), which passes the limit of 3% that was set beforehand, as do its trends. It had no case like this one, so this counts as unchecked.", "Vertical affinities and the other thresholds have no check of their own."], "check_of_the_search": "120 of these molecules, of up to 25 atoms, were drawn at random and calculated again from other starts, with twice the search. Of 63 main-group ones, 59 kept their ionisation energies and adiabatic affinity within 0.05 eV (about 0.5% of an ionisation energy), and in 1 a value changed by over 0.2 eV or only one search found the ion. Of 57 with a transition metal, 54 kept their ionisation energies and adiabatic affinity within 0.05 eV (about 0.5% of an ionisation energy), and in none a value changed by over 0.2 eV or only one search found the ion.", "check_in_a_second_code": "Psi4 1.11 repeated ωB97M-V's single points for 56 small molecules drawn at random, from its own first guess and with no search for the electronic state. Of 99 adiabatic ionisation energies and affinities, 88 agree within 0.02 eV (about 0.2% of an ionisation energy, or 1% of an affinity), and 9 differ by over 0.1 eV. In 8 of those Psi4's total energies are the higher, as they would be if it stopped in a higher state. The median difference is 0.3 meV. ", "doubts": ["Some of these results are doubtful; see the notes after them."], "ionisation": {"vertical_ionisation_energy": {"eV": {"ωB97M-V": 5.77, "PBE0-D3(BJ)": 5.67, "r²SCAN-D4": 5.63, "B2GP-PLYP-D3(BJ)": 5.66}, "agreement": "They agree on its sign, and span 0.14 eV (2% of ωB97M-V's).", "of_which_eV": {"spin–orbit": 0.02}}, "adiabatic_ionisation_energy": {"eV": {"ωB97M-V": 5.59, "PBE0-D3(BJ)": 5.46, "r²SCAN-D4": 5.43, "B2GP-PLYP-D3(BJ)": 5.44}, "agreement": "They agree on its sign, and span 0.16 eV (3% of ωB97M-V's).", "of_which_eV": {"zero-point": 0.02, "spin–orbit": 0.02}}, "the_ion's_relaxation_from_the_neutral's_structure_in_ωB97M-V_eV": -0.21, "the_orbital_that_is_emptied_in_ωB97M-V": {"percent_on": {"Zr 5s": 56, "Zr 4d": 38, "beyond the free atoms' filled and partly filled shells": 5}, "rms_radius_Å": 1.8, "note": "One of the two states is a broken-symmetry singlet, which can make this orbital too local.", "without_that_electron_it_is_a": "doublet"}}, "attachment": {"vertical_electron_affinity": {"eV": {"ωB97M-V": 0.22, "PBE0-D3(BJ)": 0.25, "r²SCAN-D4": 0.26, "B2GP-PLYP-D3(BJ)": 0.17}, "agreement": "They agree on its sign, and span 0.09 eV (41% of ωB97M-V's).", "of_which_eV": {"spin–orbit": -0.02}}, "adiabatic_electron_affinity": {"eV": {"ωB97M-V": 0.65, "PBE0-D3(BJ)": 0.56, "r²SCAN-D4": 0.55, "B2GP-PLYP-D3(BJ)": 0.65}, "agreement": "They agree on its sign, and span 0.10 eV (15% of ωB97M-V's).", "of_which_eV": {"zero-point": 0.05, "spin–orbit": -0.02}}, "anion's_vertical_detachment_energy": {"eV": {"ωB97M-V": 0.83, "PBE0-D3(BJ)": 0.6, "r²SCAN-D4": 0.57, "B2GP-PLYP-D3(BJ)": 0.72}, "agreement": "They agree on its sign, and span 0.26 eV (31% of ωB97M-V's).", "of_which_eV": {"spin–orbit": 0.0}}, "the_ion's_relaxation_from_the_neutral's_structure_in_ωB97M-V_eV": -0.37, "the_extra_electron's_orbital_in_the_relaxed_anion_in_ωB97M-V": {"percent_on": {"Zr 5s": 67, "Zr 4d": 25, "beyond the free atoms' filled and partly filled shells": 6}, "rms_radius_Å": 2.6, "without_that_electron_it_is_a": "triplet"}}, "breaking": {"a_threshold_is": "The least energy that an electron has to bring, for two parts at rest in their lowest forms. An ion can appear later than that, since no barrier or rate of breaking is calculated, and attachment happens only at the molecule's resonances, which aren't calculated either. A negative threshold means that the step gives out energy. To break a bond into neutrals or an ion pair, an electron usually has to excite the molecule first, which can take several eV more than the energy given. Only the breaks that are listed were calculated, and another, such as one within a ligand or the loss of H2 or HX, may need less.", "breaks": [{"parts": [{"species": "Zr(OiPr)", "name": "isopropoxozirconium", "spins": {"Zr(OiPr)": "doublet", "Zr(OiPr)⁺": "triplet", "Zr(OiPr)⁻": "triplet"}, "in_ωB97M-V_eV": {"adiabatic ionisation energy": 5.9, "adiabatic electron affinity": 0.33}}, {"species": "OiPr", "name": "isopropoxyl radical", "spins": {"OiPr": "doublet", "OiPr⁺": "singlet", "OiPr⁻": "singlet"}, "in_ωB97M-V_eV": {"adiabatic ionisation energy, to OiPr⁺ (rearranged)": 5.56, "adiabatic electron affinity": 1.72}, "notes": ["OiPr⁺ has 1 stretched or broken C–H bond (1.89 Å) and 1 new O–H contact at a bonding distance (0.98 Å).", "In the search's def2-SVP, the lowest form with the neutral's bonds is a triplet 4.2 eV higher, which may not be a minimum."]}], "thresholds": [{"bond dissociation energy at 0 K": "Zr(OiPr)2 → Zr(OiPr) + OiPr", "eV": {"ωB97M-V": 4.94, "PBE0-D3(BJ)": 4.97, "r²SCAN-D4": 4.95, "B2GP-PLYP-D3(BJ)": 5.06}, "agreement": "They agree on its sign, and span 0.12 eV (2% of ωB97M-V's).", "of_which_eV": {"zero-point": -0.09, "spin–orbit": -0.01}}, {"dissociative ionisation": "e⁻ + Zr(OiPr)2 → Zr(OiPr)⁺ + OiPr + 2 e⁻", "eV": {"ωB97M-V": 10.84, "PBE0-D3(BJ)": 10.61, "r²SCAN-D4": 10.56, "B2GP-PLYP-D3(BJ)": 10.83}, "agreement": "They agree on its sign, and span 0.28 eV (3% of ωB97M-V's).", "of_which_eV": {"zero-point": -0.09, "spin–orbit": 0.02}, "dissociation_energy_of_Zr(OiPr)2⁺_into_these_in_ωB97M-V_eV": 5.25}, {"dissociative ionisation": "e⁻ + Zr(OiPr)2 → Zr(OiPr) + OiPr⁺ (rearranged) + 2 e⁻", "eV": {"ωB97M-V": 10.5, "PBE0-D3(BJ)": 10.62, "r²SCAN-D4": 10.64, "B2GP-PLYP-D3(BJ)": 10.66}, "agreement": "They agree on its sign, and span 0.16 eV (2% of ωB97M-V's).", "of_which_eV": {"zero-point": -0.04, "spin–orbit": -0.01}, "dissociation_energy_of_Zr(OiPr)2⁺_into_these_in_ωB97M-V_eV": 4.92}, {"dissociative attachment": "e⁻ + Zr(OiPr)2 → Zr(OiPr)⁻ + OiPr", "eV": {"ωB97M-V": 4.61, "PBE0-D3(BJ)": 4.45, "r²SCAN-D4": 4.44, "B2GP-PLYP-D3(BJ)": 4.85}, "agreement": "They agree on its sign, and span 0.41 eV (9% of ωB97M-V's).", "of_which_eV": {"zero-point": -0.13, "spin–orbit": 0.02}, "dissociation_energy_of_Zr(OiPr)2⁻_into_these_in_ωB97M-V_eV": 5.25}, {"dissociative attachment": "e⁻ + Zr(OiPr)2 → Zr(OiPr) + OiPr⁻", "eV": {"ωB97M-V": 3.22, "PBE0-D3(BJ)": 3.34, "r²SCAN-D4": 3.28, "B2GP-PLYP-D3(BJ)": 3.29}, "agreement": "They agree on its sign, and span 0.12 eV (4% of ωB97M-V's).", "of_which_eV": {"zero-point": -0.14, "spin–orbit": -0.01}, "dissociation_energy_of_Zr(OiPr)2⁻_into_these_in_ωB97M-V_eV": 3.86}, {"ion pair": "e⁻ + Zr(OiPr)2 → Zr(OiPr)⁺ + OiPr⁻ + e⁻", "eV": {"ωB97M-V": 9.11, "PBE0-D3(BJ)": 8.98, "r²SCAN-D4": 8.89, "B2GP-PLYP-D3(BJ)": 9.05}, "agreement": "They agree on its sign, and span 0.22 eV (2% of ωB97M-V's).", "of_which_eV": {"zero-point": -0.14, "spin–orbit": 0.02}}]}], "notes": ["In ωB97M-V the lowest dissociative ionisation here is e⁻ + Zr(OiPr)2 → Zr(OiPr) + OiPr⁺ (rearranged) + 2 e⁻, at 10.50 eV. Another is lower in PBE0-D3(BJ) and r²SCAN-D4.", "Of the thresholds given, the lowest whose ion keeps its own bonds is e⁻ + Zr(OiPr)2 → Zr(OiPr)⁺ + OiPr + 2 e⁻, at 10.84 eV.", "In ωB97M-V the lowest dissociative attachment here is e⁻ + Zr(OiPr)2 → Zr(OiPr) + OiPr⁻, at 3.22 eV. It's the lowest in the other methods too."]}, "structures": [{"species": "Zr(OiPr)2", "spin": "singlet", "⟨S²⟩_in_ωB97M-V": 0.46, "spins_relaxed": ["singlet", "triplet"], "electronic_energies_of_other_low_spins_over_this_one_eV": {"triplet": {"ωB97M-V": 0.13, "PBE0-D3(BJ)": -0.01, "r²SCAN-D4": -0.02, "B2GP-PLYP-D3(BJ)": 0.03}}, "starts_relaxed": {"by the learned potential": 86, "by DFT": 6}, "in_ωB97X-D3(BJ)": {"parts": [{"part": "Zr", "count": 1, "Hirshfeld_charge_e": 0.34, "Hirshfeld_spin": 0.0}, {"part": "OiPr", "count": 2, "distances_Å": {"Zr–O": 1.9}, "Hirshfeld_charge_e": -0.17, "Hirshfeld_spin": 0.0}], "angles_degrees": {"O–Zr–O": [124]}, "zero_point_energy_eV": 5.361, "atoms_Å": "Zr 0.000 0.000 0.000; C 0.998 0.476 -3.758; C 1.785 -0.300 -2.709; C 3.093 0.386 -2.332; O 0.990 -0.474 -1.551; H 1.577 0.572 -4.690; H 0.050 -0.035 -3.985; H 0.767 1.488 -3.387; H 2.008 -1.310 -3.100; H 2.892 1.398 -1.944; H 3.619 -0.187 -1.554; H 3.755 0.476 -3.208; C 0.449 3.551 2.105; C -0.045 3.181 0.712; C 0.904 3.645 -0.389; O -0.219 1.779 0.633; H 0.541 4.644 2.209; H -0.251 3.185 2.871; H 1.435 3.096 2.291; H -1.036 3.641 0.548; H 1.899 3.193 -0.246; H 1.016 4.741 -0.377; H 0.523 3.347 -1.378"}}, {"species": "Zr(OiPr)2⁺", "spin": "doublet", "⟨S²⟩_in_ωB97M-V": 0.75, "starts_relaxed": {"by the learned potential": 28, "by DFT": 3}, "in_ωB97X-D3(BJ)": {"parts": [{"part": "Zr", "count": 1, "Hirshfeld_charge_e": 1.01, "Hirshfeld_spin": 0.97}, {"part": "OiPr", "count": 2, "distances_Å": {"Zr–O": 1.843}, "Hirshfeld_charge_e": -0.01, "Hirshfeld_spin": 0.01}], "angles_degrees": {"O–Zr–O": [111]}, "zero_point_energy_eV": 5.385, "atoms_Å": "Zr 0.000 0.000 0.000; C 0.475 0.887 -3.823; C 1.487 0.250 -2.886; C 2.676 1.139 -2.564; O 0.817 -0.095 -1.650; H 0.950 1.105 -4.791; H -0.375 0.213 -4.003; H 0.100 1.834 -3.403; H 1.835 -0.711 -3.300; H 2.339 2.097 -2.136; H 3.357 0.648 -1.853; H 3.240 1.356 -3.483; C 1.622 3.427 1.098; C 0.170 3.165 0.738; C -0.273 3.821 -0.558; O -0.023 1.734 0.623; H 1.781 4.506 1.247; H 1.899 2.910 2.029; H 2.290 3.091 0.289; H -0.488 3.477 1.565; H 0.371 3.502 -1.394; H -0.198 4.915 -0.469; H -1.318 3.568 -0.793"}}, {"species": "Zr(OiPr)2⁻", "spin": "doublet", "⟨S²⟩_in_ωB97M-V": 0.76, "spins_relaxed": ["doublet", "quartet"], "starts_relaxed": {"by the learned potential": 56, "by DFT": 6}, "in_ωB97X-D3(BJ)": {"parts": [{"part": "Zr", "count": 1, "Hirshfeld_charge_e": -0.17, "Hirshfeld_spin": 1.0}, {"part": "OiPr", "count": 2, "distances_Å": {"Zr–O": 1.982}, "Hirshfeld_charge_e": -0.42, "Hirshfeld_spin": 0.0}], "angles_degrees": {"O–Zr–O": [177]}, "zero_point_energy_eV": 5.309, "atoms_Å": "Zr 0.000 0.000 0.000; C -0.309 -0.078 4.123; C 0.194 -1.154 3.156; C -0.621 -2.445 3.282; O 0.161 -0.688 1.851; H -0.248 -0.416 5.173; H 0.291 0.839 4.007; H -1.357 0.174 3.889; H 1.246 -1.390 3.429; H -0.242 -3.198 2.574; H -1.676 -2.246 3.031; H -0.569 -2.858 4.306; C 0.866 1.199 -3.895; C -0.446 1.225 -3.104; C -1.015 2.644 -3.008; O -0.256 0.693 -1.838; H 1.254 0.169 -3.943; H 0.726 1.577 -4.923; H 1.621 1.820 -3.385; H -1.184 0.599 -3.652; H -1.953 2.633 -2.431; H -1.213 3.069 -4.008; H -0.301 3.296 -2.478"}}], "notes_on_the_results": {"doubts": ["The methods disagree on the spin of Zr(OiPr)2: the triplet is lower in r²SCAN-D4, by up to 0.02 eV. The relaxed Zr(OiPr)2 is taken as the singlet in every method.", "In ωB97M-V, Zr(OiPr)2 is a mixture of spins (⟨S²⟩ is 0.46, against 0.00 for a pure singlet), and no energy is corrected for that.", "In the reference determinant of B2GP-PLYP-D3(BJ), Zr(OiPr) is a mixture of spins (⟨S²⟩ is 0.95, against 0.75 for a pure doublet), which makes B2GP-PLYP-D3(BJ) less sure.", "In the reference determinant of B2GP-PLYP-D3(BJ), Zr(OiPr)⁻ is a mixture of spins (⟨S²⟩ is 2.30, against 2.00 for a pure triplet), which makes B2GP-PLYP-D3(BJ) less sure.", "In the reference determinant of B2GP-PLYP-D3(BJ), Zr(OiPr)2⁻ at the neutral's structure is a mixture of spins (⟨S²⟩ is 1.04, against 0.75 for a pure doublet), which makes B2GP-PLYP-D3(BJ) less sure."]}, "run_times": ["search over shapes, conformers and spins, with the learned potential OrbMol-v2, 2 runs (12 to 23 atoms): 48 to 150 s each on 4 vCPUs (AMD EPYC).", "ωB97X-D3(BJ) relaxations of a neutral species, with its vibrations, and its single points in four functionals and with spin–orbit coupling, and its ions at that structure, its Hartree–Fock orbitals and its dipole in small fields, in PySCF, 2 runs (12 to 23 atoms): 1,552 to 4,190 s each on 8 vCPUs (AMD EPYC, Intel Xeon).", "search over the ions' shapes, conformers and spins, with the learned potential OrbMol-v2, 3 runs (11 to 23 atoms): 45 to 88 s each on 4 vCPUs (AMD EPYC, Intel Xeon).", "ωB97X-D3(BJ) relaxations of a cation, with its vibrations, and its single points in four functionals and with spin–orbit coupling, in PySCF, 2 runs (12 to 23 atoms): 831 to 2,236 s each on 8 vCPUs (AMD EPYC, Intel Xeon).", "ωB97X-D3(BJ) relaxations of an anion, with its vibrations, and its single points in four functionals and with spin–orbit coupling, in PySCF, 2 runs (12 to 23 atoms): 1,014 to 3,840 s each on 8 vCPUs (AMD EPYC).", "ωB97X-D3(BJ) relaxations of a neutral species, with its vibrations, and its single points in four functionals and with spin–orbit coupling, and its ions at that structure, its Hartree–Fock orbitals and its dipole in small fields, in PySCF (11 atoms): 657 s on 4 vCPUs (AMD EPYC).", "ωB97X-D3(BJ) relaxations of a cation, with its vibrations, and its single points in four functionals and with spin–orbit coupling, in PySCF (11 atoms): 291 s on 4 vCPUs (AMD EPYC).", "ωB97X-D3(BJ) relaxations of an anion, with its vibrations, and its single points in four functionals and with spin–orbit coupling, in PySCF (11 atoms): 451 s on 4 vCPUs (AMD EPYC).", "a repeat of two charges' ωB97M-V single points, for the orbital between them, in PySCF, 2 runs (23 atoms): 408 to 447 s each on 8 vCPUs (Intel Xeon)."]}